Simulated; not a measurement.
{"formula": "Ba3Pt2Au", "space_group": "Cmmm", "property": "electric field gradients and quadrupole couplings", "method": {"name": "r²SCAN", "program": "dft", "known_error": "These runs use's own PAW data, which differ from the ground state's."}, "notes": ["The gradients are for atoms at rest. Vzz is the tensor's principal value of largest size. A coupling is the size of eQVzz/h, for the isotope's tabulated quadrupole moment Q (Stone, IAEA, INDC(NDS)-0833, 2021). A site's number counts its element's sites in the structure's order.", "Spin–orbit coupling is left out, which can move the gradients at and beside Pt and Au. In our tests it moved some heavy elements' by next to nothing, and Bi's in Bi₂Se₃ by over half.", "We haven't compared a gradient at Pt with measurement, so the known error doesn't cover it."], "caution": "Some of these results are doubtful; see the notes after them.", "values": {"sites": {"Ba1": {"Vzz_1e21_V_per_m2": -3.28, "asymmetry": 0.68, "isotope": "137Ba", "quadrupole_coupling_size_MHz": 18.7, "highest_NQR_line_MHz": 10.0}, "Ba2": {"Vzz_1e21_V_per_m2": 1.38, "asymmetry": 0.12, "isotope": "137Ba", "quadrupole_coupling_size_MHz": 7.87, "highest_NQR_line_MHz": 3.94}, "Pt": {"Vzz_1e21_V_per_m2": 1.96, "asymmetry": 0.3}, "Au": {"Vzz_1e21_V_per_m2": -2.44, "asymmetry": 0.87, "Vzz_axis": "along c", "isotope": "197Au", "quadrupole_coupling_size_MHz": 32.2, "highest_NQR_line_MHz": 18.0}}}, "structure": {"cell": {"a": 5.496, "b": 16.324, "c": 3.88}, "sites": [["Ba", "2a", 0, 0, 0], ["Ba", "4i", 0, 0.326, 0], ["Pt", "4j", 0, 0.1624, 0.5], ["Au", "2c", 0.5, 0, 0.5]], "relaxed_in": "r²SCAN", "starting_structure": "a calculated one from the Alexandria database"}, "ground_state": {"method": "r²SCAN", "program": "dft", "energy_above_hull_meV_per_atom": 50, "magnetic_order": "none"}, "notes_on_the_results": {"notes": ["At Au, a coarser mesh of k-points changes the gradient by 12%.", "By Löwdin's projections in the DFT code, Au's d orbitals hold 9.73 electrons, and dxy + dx²−y² − (dxz + dyz)/2 − dz² is 0.00, with z along the axis of Vzz. These counts move charge from anions to cations, so they compare only between sites with like neighbours, and to about 0.03 electron. A positive imbalance makes Vzz more positive, but uneven p orbitals, which aren't counted, often outweigh it.", "The gradient at Pt is what is left of large parts that cancel.", "The gradient at Au is less sure than the known error says. Those of linear gold(I) were 11 to 38% too small, and those of square-planar gold(III) up to 1.9 mm/s off, most of all where the measured one is near zero.", "At Ba1, Ba2 and Pt, a coarser mesh of k-points may change the gradient by up to a quarter, or by 0.04 × 10²¹ V/m² where it is small.", "Where the asymmetry is near 1, Vzz's sign and axis say little."]}, "run_times": {"this_property": ["r²SCAN single point with electric field gradients (6 atoms, 2,304 k-points): 2.4 min on 4 vCPUs (Intel Xeon).", "r²SCAN single point with electric field gradients on a coarser k-mesh as a check (6 atoms, 1,080 k-points): 89 s on 4 vCPUs (Intel Xeon).", "r²SCAN single point (6 atoms, 486 k-points): 26 s on 4 vCPUs (AMD EPYC).", "Together these used 17 vCPU-minutes."]}}